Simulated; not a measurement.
{"formula": "Co2In2O7", "space_group": "I4_1/amd", "property": "dielectric response", "method": {"name": "r²SCAN+U (U = 2.3 eV on Co) finite displacements for the vibrations and the Born charges, by forces and Berry phases, and HSE06 perturbation theory for the electronic permittivity, at 0 K, in its magnetic order and averaged over that order's domains", "program": "dft", "known_error": "In our tests of this method on magnetic insulators in which HSE06 gave a value, most of them with a U, the electronic permittivity was typically 5% from the measured one (12 crystals, whose mean errors reached 10%), and the static one typically 7% (15, many measured at room temperature, whose mean errors reached 21%)."}, "notes": ["Perturbation theory here doesn't take r²SCAN with spin, so the electronic permittivity is HSE06's, on the same structure.", "The indices and the reflectance, at normal incidence, hold well below the gap and above the vibrations, and the polarisability is by Clausius and Mossotti's relation. A single permittivity is a mean over directions, and the single index and the reflectance follow from the mean electronic permittivity. The principal indices are listed lowest first, and the birefringence is their spread.", "Tensors have x along a and y in the plane of a and b, and a Born tensor is that of the atom at its site's listed position, with a row for each direction of the field. An element's sites are numbered in the structure's order.", "The listed frequencies are harmonic, at Γ and transverse, with each degenerate set given once. Stability away from Γ wasn't calculated.", "The remaining notes are on the crystal's structure and ground state.", "In our tests on oxides, the gap in r²SCAN with a U missed measured ones by 0.5 eV on average, and was about as often too wide as too narrow.", "r²SCAN+U can choose the wrong magnetic order, or give one to a crystal that really has none.", "With a U, an order of the d orbitals can distort a crystal far more than it really does."], "caution": "Some of these results are doubtful; see the notes after them.", "structure": {"origin_choice": 2, "cell": {"a": 6.836, "c": 9.549}, "sites": [["Co", "8c", 0, 0, 0], ["In", "8d", 0, 0, 0.5], ["O", "4b", 0, 0.25, 0.375], ["O", "8e", 0, 0.25, 0.0822], ["O", "16g", 0.2034, 0.4534, 0.875]], "relaxed_in": "r²SCAN+U (U = 2.3 eV on Co)", "starting_structure": "a calculated one from the Materials Project"}, "values": {"static_permittivity": 18.6, "electronic_permittivity": 8.14, "ionic_permittivity": 10.5, "refractive_index": 2.85, "principal_refractive_indices": [2.831, 2.831, 2.897], "birefringence": 0.066, "reflectance_below_the_gap": 0.231, "electronic_polarisability_Å3_per_formula_unit": 18.8, "static_permittivity_tensor": [[18.8, 0, 0], [0, 18.8, 0], [0, 0, 18.3]], "electronic_permittivity_tensor": [[8.02, 0, 0], [0, 8.02, 0], [0, 0, 8.39]], "born_charges_e": [{"site": "Co", "mean": 3.64, "tensor": [[4.36, 0, 0], [0, 2.45, 0.36], [0, 0.62, 4.11]]}, {"site": "In", "mean": 3.52, "tensor": [[3.69, 0, 0], [0, 3.41, 0.17], [0, 0.18, 3.46]]}, {"site": "O1", "mean": -2.25, "tensor": [[-2.24, 0, 0], [0, -2.24, 0], [0, 0, -2.27]]}, {"site": "O2", "mean": -1.99, "tensor": [[-1.08, 0, 0], [0, -3.46, 0], [0, 0, -1.43]]}, {"site": "O3", "mean": -2.02, "tensor": [[-1.79, 0.7, 0.8], [0.7, -1.79, -0.8], [1.03, -1.03, -2.5]]}], "infrared_active_frequencies_cm-1": [75, 139, 151, 161, 164, 248, 303, 303, 368, 371, 400, 494, 518, 579, 587, 629, 639, 686], "permittivity_that_each_adds": [0.04, 4.49, 1.59, 0.06, 0.05, 0.24, 0.02, 0.04, 0.26, 0.07, 0.14, 0.98, 0.76, 0.11, 0.05, 0.46, 1.08, 0.02], "other_optical_frequencies_cm-1": [71, 111, 112, 203, 222, 279, 287, 300, 304, 309, 327, 340, 345, 363, 380, 409, 421, 489, 524, 529, 561, 573, 574, 579, 598, 704, 710, 726], "highest_polar_longitudinal_frequency_cm-1": 724}, "ground_state": {"method": "r²SCAN+U", "program": "dft", "energy_above_hull_meV_per_atom": 73, "magnetic_order": "antiferromagnetic"}, "notes_on_the_results": {"notes": ["Of the 10.5 that the ions add to the mean permittivity, 4.49 comes from the vibration at 139 cm⁻¹ (kinetic energy 60% In, 26% Co and 14% O), 1.59 from that at 151 cm⁻¹ (50% In, 33% Co and 17% O) and 1.08 from that at 639 cm⁻¹ (82% O and 18% Co). The polar vibrations' mean frequency, weighted by what each adds and taken over inverse squares, is 180 cm⁻¹.", "The lowest optical vibration's kinetic energy is 100% In, and the highest one's 100% O.", "Where the gap without exact exchange is narrow or closed, as it is here, HSE06's electronic permittivity can be far off.", "The structure's symmetry forbids piezoelectricity.", "A comparison in PBEsol, with a U of 3.32 eV on Co, on the crystal relaxed again, gave no result. One of its runs stopped before its end. That relaxation, and any run in PBEsol with phonons or Berry phases, count in this record's times, but not in its values.", "The remaining notes are on the crystal's structure and ground state.", "The crystal's relaxation began in space group Fd-3m with 22 atoms in the primitive cell, and didn't keep that symmetry."]}, "run_times": {"this_property": ["r²SCAN+U finite-difference Γ-point phonons with their ground state (44 atoms, 64 k-points, spin-polarised): 26 min on 16 vCPUs (AMD EPYC).", "r²SCAN+U single point with Berry-phase polarisation, 20 runs (44 atoms, 144 k-points, spin-polarised): 26 s to 7.1 min each on 16 vCPUs, summing to 57 min.", "HSE06 single point (44 atoms, 36 k-points, spin-polarised): 67 min on 16 vCPUs (Intel Xeon).", "HSE06 DFPT permittivity and Born charges with their ground state (44 atoms, 36 k-points, further k-points of its own for the field's response, spin-polarised): 38 min on 32 vCPUs (Intel Xeon).", "PBEsol+U single point, 6 runs (44 atoms, 36 k-points, spin-polarised): 58 s to 1.9 min each on 4 vCPUs, summing to 8.7 min.", "PBEsol+U single point, 2 runs (44 atoms, spin-polarised): 24 s (96 k-points) and 44 s (128 k-points) on 16 vCPUs (AMD EPYC).", "PBEsol+U search for the lowest filling of the orbitals (44 atoms, 8 k-points, spin-polarised, light settings): 4.2 min on 16 vCPUs (AMD EPYC).", "PBEsol+U relaxation (44 atoms, 36 k-points, spin-polarised, 6 steps): 21 s on 16 vCPUs (AMD EPYC).", "PBEsol+U single point with band energies, 2 runs (44 atoms, 96 k-points, spin-polarised): 31 s (bands at 8 k-points) and 44 s (bands at 39 k-points) on 16 vCPUs.", "PBEsol+U DFPT Γ-point phonons, permittivity and Born charges with their ground state, unfinished (44 atoms, 96 k-points, spin-polarised): 10 h on 32 vCPUs (Intel Xeon).", "Together these used 382 vCPU-hours."]}}